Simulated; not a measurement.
{"formula": "Ba3TiS5", "space_group": "I4/mcm", "property": "self-trapping of a carrier as a small polaron", "of": {"carrier": "hole"}, "method": {"name": "r²SCAN+rVV10 supercell at one k-point, searched from several distortions in PBEsol, with the carrier's self-interaction avoided by taking its energy from an orbital of the distorted, neutral cell and its forces from a run with a twentieth of it, and corrected for the cell's size", "program": "VASP 6.6.1, with our DFT code for the permittivities, and pydefect 0.10.1 for the correction", "known_error": "In 34 cases in oxides and halides, of which only three were free holes, it agreed with measurement on whether a carrier traps itself."}, "notes": ["A starting distortion around a single atom was calculated for S, and for no other element.", "Only a few of the crystal's bonds and sites were distorted, so a trap elsewhere isn't ruled out.", "The remaining notes are on the crystal's structure and ground state.", "The gap in r²SCAN+rVV10 is typically 20 to 30% too narrow, by our tests."], "caution": "Some of these results are doubtful; see the notes after them.", "values": {"trapping_energy_eV": 0.0}, "structure": {"cell": {"a": 8.421, "c": 13.869}, "sites": [["Ba", "4a", 0, 0, 0.25], ["Ba", "8h", 0.1612, 0.6612, 0], ["Ti", "4b", 0, 0.5, 0.25], ["S", "4c", 0, 0, 0], ["S", "16l", 0.1492, 0.6492, 0.3478]], "relaxed_in": "r²SCAN+rVV10", "starting_structure": "a measured one from the Crystallography Open Database"}, "ground_state": {"method": "r²SCAN+rVV10", "program": "our DFT code", "energy_above_hull_meV_per_atom": 0, "magnetic_order": "none"}, "notes_on_the_results": {"notes": ["The supercell has 72 atoms, and its images lie 11.9 Å apart. In that cell, at one mean-value k-point, away from Γ, VASP relaxed four starting distortions with PBEsol, and then with r²SCAN+rVV10 the lowest that stayed localised. In r²SCAN+rVV10, at that k-point, the undistorted cell's highest filled orbital is 95% on S, counting only what lies within spheres about the atoms.", "No self-trapped hole was found. Held on a single S (one with 6 Ba neighbours), it costs 0.00 eV more than a free hole at the valence-band top, and is on the verge of spreading out. So the trapping energy is given as 0, though that cost is within this method's error. A large polaron, wider than the cell, isn't ruled out."]}, "run_times": {"this_property": ["Our DFT code, r²SCAN single point, 2 runs (18 atoms): 11 s (3×3×3 k-mesh) and 15 s (75 k-points) on 4 vCPUs (AMD EPYC).", "Our DFT code, r²SCAN single point with band energies (18 atoms, 3×3×3 k-mesh, bands at 38 k-points): 11 s on 16 vCPUs (AMD EPYC).", "Our DFT code, r²SCAN single point with band energies (18 atoms, 3×3×3 k-mesh, bands at 17 k-points): 19 s on 4 vCPUs (AMD EPYC).", "Our DFT code, r²SCAN DFPT Γ-point phonons, permittivity and Born charges with their ground state (18 atoms, 32 k-points, further k-points of its own for the field's response): 56 s on 16 vCPUs (AMD EPYC).", "pydefect, finite-size charge corrections, 5 runs: 3 to 12 s each on 4 vCPUs (AMD EPYC), summing to 34 s."]}}